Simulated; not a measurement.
{"formula": "C7H9CoNO7", "space_group": "P-1", "property": "relaxed structure and formation energy", "method": {"name": "r²SCAN+U+rVV10 (U = 2.3 eV on Co)", "program": "dft", "known_error": "On molecular and organic crystals with hydrogen in our tests, none with a Hubbard U, it put 14 formation energies 0.1 eV per atom below their measured enthalpies, and made volumes 5% too small, on average. Its competing phases and elements may have used any of our builds. Put on one zero, their energies agreed within 0.13 meV per atom in nine of ten, but about one magnetic run in fifty ended in another state."}, "notes": ["The hull is built from a list of measured and predicted phases of these elements, in the same method. Most of those were relaxed by a learned potential and then loosely by DFT, which in a few left the potential's cell as it was.", "The energies of the metals with a U, and of O₂, F₂ and Cl₂, each have a shift that is fitted to measured formation enthalpies.", "The formation energy leaves out zero-point energy, which matters with so much hydrogen.", "An organic compound can lie far above the hull and still keep, since its bonds change only over high barriers.", "The groups are judged by their atoms' distances, and leave out bonds to metals.", "A label such as H1 counts that element's sites, in the structure's order.", "The formation energy is relative to N₂ molecules, H₂ molecules, Co's fitted energy, graphite and O₂'s fitted energy.", "Our list of phases has no other structure of this formula, so none was compared.", "In our tests on oxides, the gap in r²SCAN with a U missed measured ones by 0.5 eV on average, and was about as often too wide as too narrow.", "r²SCAN+U+rVV10 can choose the wrong magnetic order, or give one to a crystal that really has none."], "caution": "Some of these results are doubtful; see the notes after them.", "structure": {"cell": {"a": 7.023, "b": 7.882, "c": 8.906, "alpha": 75.78, "beta": 67.14, "gamma": 76.16}, "sites": [["N", "2i", 0.2193, 0.042, 0.2123], ["H", "2i", -0.0006, 0.8051, 0.4698], ["H", "2i", 0.121, 0.5458, 0.1181], ["H", "2i", 0.1233, 0.9033, 0.092], ["H", "2i", 0.1782, 0.6438, 0.4854], ["H", "2i", 0.2293, 0.4493, 0.2528], ["H", "2i", 0.2969, 0.3455, 0.4948], ["H", "2i", 0.3511, 0.1668, 0.317], ["H", "2i", 0.4326, 0.6647, 0.0574], ["H", "2i", 0.4746, 0.4492, 0.3556], ["Co", "2i", 0.0231, 0.7407, 0.7798], ["C", "2i", 0.2354, 0.357, 0.8503], ["C", "2i", 0.2435, 0.9045, 0.1394], ["C", "2i", 0.2811, 0.0385, 0.706], ["C", "2i", 0.3702, 0.0519, 0.2638], ["C", "2i", 0.415, 0.7708, 0.1215], ["C", "2i", 0.4292, 0.2198, 0.8223], ["C", "2i", 0.4505, 0.0738, 0.7517], ["O", "2i", 0.0645, 0.3065, 0.9467], ["O", "2i", 0.0977, 0.7529, 0.5287], ["O", "2i", 0.1951, 0.1616, 0.6223], ["O", "2i", 0.1927, 0.4324, 0.1619], ["O", "2i", 0.24, 0.883, 0.7608], ["O", "2i", 0.2579, 0.5129, 0.7759], ["O", "2i", 0.323, 0.4512, 0.4078]], "relaxed_in": "r²SCAN+U+rVV10 (U = 2.3 eV on Co)", "before_relaxation": {"source": "a measured one from the Crystallography Open Database", "space_group": "P-1", "cell": {"a": 7.111, "b": 7.873, "c": 9.028, "alpha": 76.63, "beta": 68.44, "gamma": 76.23}, "sites": [["N", "2i", 0.2269, 0.0431, 0.2113], ["H", "2i", 0.02, 0.799, 0.477], ["H", "2i", 0.135, 0.531, 0.123], ["H", "2i", 0.149, 0.8951, 0.1017], ["H", "2i", 0.175, 0.661, 0.501], ["H", "2i", 0.221, 0.448, 0.243], ["H", "2i", 0.306, 0.367, 0.485], ["H", "2i", 0.3648, 0.1476, 0.3106], ["H", "2i", 0.4307, 0.6778, 0.0716], ["H", "2i", 0.4604, 0.446, 0.363], ["Co", "2i", 0.0177, 0.7421, 0.7829], ["C", "2i", 0.2307, 0.3552, 0.8544], ["C", "2i", 0.2512, 0.9033, 0.1396], ["C", "2i", 0.2748, 0.0377, 0.7088], ["C", "2i", 0.3794, 0.0518, 0.261], ["C", "2i", 0.4205, 0.7731, 0.1204], ["C", "2i", 0.4222, 0.2173, 0.8262], ["C", "2i", 0.4428, 0.0718, 0.7562], ["O", "2i", 0.0653, 0.3041, 0.9508], ["O", "2i", 0.0927, 0.7508, 0.5371], ["O", "2i", 0.1928, 0.1601, 0.6236], ["O", "2i", 0.1935, 0.4332, 0.1633], ["O", "2i", 0.2325, 0.8825, 0.7637], ["O", "2i", 0.2516, 0.5109, 0.7794], ["O", "2i", 0.3318, 0.4527, 0.4088]]}}, "values": {"formation_energy_eV_per_atom": -0.728, "energy_above_hull_meV_per_atom": 128, "band_gap_eV": 2.97, "gap_is_direct": false, "least_direct_gap_eV": 3.0, "density_g_per_cm3": 2.12, "volume_Å3_per_atom": 8.69, "magnetic_order": "ferromagnetic", "kind_of_order_is_decided_in_this_method": false, "net_moment_μB_per_formula_unit": 3.0, "covalent_groups_of_non_metals_per_formula_unit": {"C7H3NO4": 1, "H2O": 3}, "dimensions_of_bonding": 2, "is_polar": false, "nearest_neighbours_Å": {"H–O": 0.98, "H–C": 1.08, "C–O": 1.26, "N–C": 1.33, "C–C": 1.38, "Co–O": 2.03}, "neighbours": {"N": "2 C at 1.33 and 1.34 Å (118° apart) and 1 Co at 2.10 Å", "H1 and H9": "1 O at 0.98 Å, facing 1 O at 1.79 to 1.84 Å (O–H···O 164 to 167°)", "H2, H4, H5 and H6": "1 O at 0.98 to 0.99 Å, facing 1 O at 1.71 to 1.75 Å (O–H···O 159 to 180°)", "H3, H7 and H8": "1 C at 1.08 Å", "Co": "5 O at 2.03 to 2.22 Å and 1 N at 2.10 Å [CoO₅N octahedron, angles 82 to 97°]", "C1 and C3": "2 O at 1.26 Å (126 to 127° apart) and 1 C at 1.50 Å", "C2 and C4": "1 H at 1.08 Å, 1 N at 1.33 to 1.34 Å and 1 C at 1.38 to 1.39 Å (N–C–C 122 to 124°)", "C5": "1 H at 1.08 Å and 2 C at 1.38 and 1.39 Å (C–C–C 119°)", "C6 and C7": "3 C at 1.39 to 1.50 Å", "O1, O5 and O6": "1 C at 1.26 Å and 1 Co at 2.03 to 2.22 Å (C–O–Co 122 to 139°)", "O2 and O4": "2 H at 0.98 to 0.99 Å (107 to 109° apart) and 1 Co at 2.07 to 2.11 Å", "O3": "1 C at 1.26 Å", "O7": "2 H at 0.98 and 0.99 Å (109° apart)"}, "lowest_mixture_of_other_formulas": [{"formula": "(NH4)2CO3·H2O", "space_group": "Pnma", "share_of_atoms": 0.34, "formation_energy_eV_per_atom": -0.868, "structure_is_from": "OQMD"}, {"formula": "H2O", "space_group": "R-3", "share_of_atoms": 0.24, "formation_energy_eV_per_atom": -1.085, "structure_is_from": "the Materials Project"}, {"formula": "C", "share_of_atoms": 0.22}, {"formula": "CoCO3", "space_group": "R-3c", "share_of_atoms": 0.2, "formation_energy_eV_per_atom": -1.506, "structure_is_from": "the Materials Project"}], "energy_above_that_mixture_meV_per_atom": 128}, "measured": ["Measured at 298 K: a = 7.111 Å, b = 7.873 Å, c = 9.028 Å, α = 76.63°, β = 68.44° and γ = 76.23° (Tong et al., Chemical communications (Cambridge, England), 2004; COD 7102458). The relaxed volume is 3.6% smaller. In the measured cell, the relaxed fractional coordinates put every atom but H within 0.08 Å of its measured place, and every H within 0.23 Å. A measured place of H is often rough, above all where it was found with X-rays, which hardly see H and put it too near the atom that it is bonded to."], "notes_on_the_results": {"notes": ["DFT reaches this structure both by itself and after a learned potential has taken the relaxation's first steps. No distortion of lower symmetry was looked for, except any that an order of spins or orbitals brings, so the crystal may be unstable against one.", "Another state ties with parallel spins, which are shown by convention.", "The lowest orders that were compared lie within 1 meV per magnetic atom of each other, so in this method the crystal would order only below about 10 K, if at all, unless other pairs of spins couple more strongly.", "The strongest bonds, judged by their lengths, form layers and separate H₂O groups, and the shortest contact between those is H–O at 1.72 Å. Between atoms other than H it is O–O at 2.68 Å.", "The magnetic order is undecided, since the lowest states are too close to rank with confidence.", "The gap depends on the order: in r²SCAN+U+rVV10 and on the same k-points, another state, with opposed spins and no net moment, has a gap that is 0.11 eV wider.", "Occupations of the d shells' natural orbitals, out of 1 for each spin, with U = 2.3 eV on Co: Co, majority 1.00 × 3, 0.99 × 2 and minority 0.99 × 2, 0.12, 0.10, 0.03.", "The electrons with a U may settle in several states, and this is the lowest that a search found in this cell.", "The band gap runs from the top of the valence bands at Γ in the majority spin to the bottom of the conduction bands at the zone-boundary point k = (0, 0, 0.5) in the other. The least direct gap within one spin lies at Γ. Here k is in the reciprocal axes of the conventional cell."]}, "run_times": {"relaxation_and_ground_state": ["The learned potential PET-OMat, first guess at the structure, which DFT may not use (50 atoms): 18 s on 4 vCPUs (Intel Xeon).", "r²SCAN+U+rVV10 single point, 30 runs: from 6 s (50 atoms, 18 k-points, light settings) to 55 s (50 atoms, 24 k-points, spin-polarised, light settings) on 16 vCPUs, summing to 10 min.", "r²SCAN+U+rVV10 search for the lowest filling of the orbitals, 3 runs (50 atoms, 8 k-points, spin-polarised, light settings): 41 s to 3.4 min each on 16 vCPUs (AMD EPYC), summing to 6.2 min.", "r²SCAN+U+rVV10 relaxation, 5 runs (spin-polarised): from 26 s (50 atoms, 18 k-points, 10 steps) to 2.6 min (100 atoms, 48 k-points, 2 steps) on 16 vCPUs, summing to 6.6 min.", "r²SCAN+U+rVV10 single point with band energies, 3 runs (50 atoms, 96 k-points, spin-polarised): from 54 s (bands at 34 k-points) to 62 s (bands at 104 k-points) on 16 vCPUs, summing to 2.9 min.", "Together these used 6.9 vCPU-hours."]}}